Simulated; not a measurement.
{"formula": "Ti6MnSn2", "space_group": "P-62m", "property": "orbital make-up of the electronic states", "method": {"name": "r²SCAN, with Löwdin's projections of the states", "program": "our DFT code", "known_error": "In our tests on 61 crystals, our DFT code and VASP agreed within 0.05 eV on a centre and 1 point on a share nine times in ten, but another choice of orbitals often changes a share by 10 to 60% of itself, and typically moves a centre by 0.1 eV, or by 0.3 for an early metal's d and 0.7 for a metal's p."}, "notes": ["Our DFT code projects the states on free atoms' orbitals, made orthogonal by Löwdin's method, and our own script averages over energy, so counts and shares are approximate.", "A shell's centre is the mean energy of the middle 80% of its filled states, over all its element's atoms, and its marks are the means around their 10% and 90% points. Its count includes its share of the bonds, so a formally empty shell has one too.", "Energies are from the Fermi level, and states are counted down to −12 eV, or −17 for Ti 3d, Sn 5s and Sn 5p. A shell may have gaps between its marks, so its centre is a mean and needn't be a level. Weight in a distant band can pull a mark far out, and the centre too.", "Densities of states are of both spins, and are converged to about 5%, except beside narrow peaks and in dips. Those at the Fermi level are averaged over about 0.1 eV, so beside a steep edge they take in its tail.", "The rest of the states lies in shells that aren't named, such as most elements' outer s, or in no orbital, as between the atoms. Most metals' empty p shells aren't projected on, so their neighbours' counts and shares take in part of that weight.", "These states are calculated without spin–orbit coupling, which would split Sn 5p.", "The remaining notes are on the crystal's structure and ground state.", "r²SCAN can give a metal moments that are too large, or that the real one lacks, and can choose the wrong order."], "caution": "The crystal's structure or ground state is in some doubt; see the notes after the results.", "structure": {"cell": {"a": 7.591, "c": 3.183}, "sites": [["Ti", "3f", 0.3704, 0, 0], ["Ti", "3g", 0.756, 0, 0.5], ["Mn", "1a", 0, 0, 0], ["Sn", "2d", "1/3", "2/3", 0.5]], "relaxed_in": "r²SCAN", "starting_structure": "a calculated one from the Open Quantum Materials Database"}, "values": {"filled_shells": {"Ti 3d": {"electrons_per_atom": 2.9, "centre_eV": -1.44, "lower_mark_eV": -3.3, "upper_mark_eV": -0.3}, "Mn 3d": {"electrons_per_atom": 5.9, "centre_eV": -2.04, "lower_mark_eV": -2.9, "upper_mark_eV": -0.9}, "Sn 5s": {"electrons_per_atom": 1.4, "centre_eV": -8.06, "lower_mark_eV": -9.6, "upper_mark_eV": -4.2}, "Sn 5p": {"electrons_per_atom": 3.2, "centre_eV": -3.06, "lower_mark_eV": -5.6, "upper_mark_eV": -1.3}}, "states_at_the_fermi_level_per_eV_per_atom": 0.64, "mean_states_per_eV_per_atom_in_ranges_from_the_fermi_level": {"−1.5 to 0 eV": 1.0, "−0.3 to 0 eV": 0.7, "0 to 0.3 eV": 0.83, "0 to 1.5 eV": 1.12}, "shares_at_the_fermi_level_percent": {"Ti 3d": 77, "Mn 3d": 12, "Sn 5p": 4, "the rest": 6}, "states_at_the_fermi_level_per_eV_per_atom_of_its_element": {"Ti 3d": 0.74, "Mn 3d": 0.7, "Sn 5s": 0.01, "Sn 5p": 0.11}}, "ground_state": {"method": "r²SCAN", "program": "our DFT code", "energy_above_hull_meV_per_atom": 51, "magnetic_order": "antiferromagnetic"}, "notes_on_the_results": {"notes": ["Within 1.5 eV of the Fermi level the density of states, per eV and atom and averaged over about 0.1 eV, is highest (1.43) at the upper end of that range. Within 1.5 eV of the Fermi level it is lowest (0.58) at −0.10 eV.", "The remaining notes are on the crystal's structure and ground state.", "In its magnetic order, a distortion strains the crystal by up to 0.5% and shifts atoms by up to 0.08 Å, which is averaged out in the structure that is given."]}, "run_times": {"this_property": ["Our DFT code, r²SCAN single point with density of states (18 atoms, 6×6×6 k-mesh, 12×12×12 k-mesh for the density of states, spin-polarised): 4.0 min on 16 vCPUs (AMD EPYC)."]}}